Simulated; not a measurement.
{"formula": "C10H20N2O3", "space_group": "P1", "property": "orbital make-up of the electronic states", "method": {"name": "r²SCAN+rVV10, with Löwdin's projections of the states", "program": "our DFT code", "known_error": "In our tests on 61 crystals, our DFT code and VASP agreed within 0.05 eV on a centre and 1 point on a share nine times in ten, but another choice of orbitals often changes a share by 10 to 60% of itself, and typically moves a centre by 0.1 eV, or by 0.3 for an early metal's d and 0.7 for a metal's p."}, "notes": ["Our DFT code projects the states on free atoms' orbitals, made orthogonal by Löwdin's method, and our own script averages over energy, so counts and shares are approximate.", "A shell's centre is the mean energy of the middle 80% of its filled states, over all its element's atoms, and its marks are the means around their 10% and 90% points. Its count includes its share of the bonds, so a formally empty shell has one too.", "Energies are from the valence-band top, and states are counted down to −12 eV. A shell may have gaps between its marks, so its centre is a mean and needn't be a level. Weight in a distant band can pull a mark far out, and the centre too.", "The shares of the highest filled and the lowest empty state are means over any states that are degenerate with them. Those within 0.3 eV can differ, since a flatter band nearby can outweigh that state.", "The rest of the states lies in shells that aren't named, such as most elements' outer s, or in no orbital, as between the atoms.", "The remaining notes are on the crystal's structure and ground state.", "In a crystal of molecules, the gap in r²SCAN+rVV10 was typically 35 to 45% narrower than by G₀W₀ in our tests."], "caution": "Some of these results are doubtful; see the notes after them.", "values": {"filled_shells": {"C 2p": {"electrons_per_atom": 2.8, "centre_eV": -4.43, "lower_mark_eV": -8.0, "upper_mark_eV": -2.2}, "H 1s": {"electrons_per_atom": 0.7, "centre_eV": -4.96, "lower_mark_eV": -10.8, "upper_mark_eV": -2.4}, "O 2p": {"electrons_per_atom": 4.6, "centre_eV": -2.94, "lower_mark_eV": -7.3, "upper_mark_eV": -0.3}, "N 2p": {"electrons_per_atom": 3.8, "centre_eV": -4.73, "lower_mark_eV": -9.5, "upper_mark_eV": -0.1}}, "shares_within_0.3_eV_of_the_valence_band_top_percent": {"N 2p": 41, "O 2p": 41, "C 2p": 12, "H 1s": 4, "the rest": 3}, "shares_within_0.3_eV_of_the_conduction_band_bottom_percent": {"C 2p": 48, "O 2p": 19, "N 2p": 14, "H 1s": 10, "the rest": 10}, "shares_of_the_highest_filled_state_percent": {"N 2p": 48, "O 2p": 33, "C 2p": 14, "H 1s": 2, "the rest": 2}, "shares_of_the_lowest_empty_state_percent": {"C 2p": 48, "O 2p": 18, "N 2p": 13, "H 1s": 11, "the rest": 10}}, "structure": {"cell": {"a": 5.031, "b": 9.677, "c": 12.221, "alpha": 77.89, "beta": 83.01, "gamma": 89.89}, "sites": [["C", "1a", 0, 0, 0], ["C", "1a", 0.0669, 0.8418, 0.5535], ["C", "1a", 0.0453, 0.1072, 0.0698], ["C", "1a", 0.1921, 0.0618, 0.4157], ["C", "1a", 0.1979, 0.2955, 0.8978], ["C", "1a", 0.2061, 0.8364, 0.8893], ["C", "1a", 0.369, 0.1183, 0.489], ["C", "1a", 0.3486, 0.9919, 0.3285], ["C", "1a", 0.5209, 0.512, 0.3332], ["C", "1a", 0.5275, 0.678, 0.1418], ["C", "1a", 0.6684, 0.14, 0.7131], ["C", "1a", 0.6921, 0.5901, 0.7846], ["C", "1a", 0.6912, 0.5995, 0.2309], ["C", "1a", 0.7907, 0.5313, 0.5914], ["C", "1a", 0.849, 0.3781, 0.6347], ["C", "1a", 0.8044, 0.4125, 0.1262], ["C", "1a", 0.8677, 0.6235, 0.6717], ["C", "1a", 0.8724, 0.7037, 0.266], ["C", "1a", 1.0233, 0.18, 0.3599], ["C", "1a", 0.9985, 0.2573, 0.0038], ["H", "1a", 0.1477, 0.7297, 0.9371], ["H", "1a", 0.1513, 0.2541, 0.2956], ["H", "1a", 0.0613, 0.8707, 0.8301], ["H", "1a", 0.1683, 0.4027, 0.852], ["H", "1a", 0.1759, 0.2243, 0.8411], ["H", "1a", 0.2049, 0.3886, 0.0866], ["H", "1a", 0.2454, 0.1516, 0.5581], ["H", "1a", 0.2118, 0.9393, 0.2865], ["H", "1a", 0.2481, 0.1026, 0.0936], ["H", "1a", 0.4041, 0.8328, 0.8431], ["H", "1a", 0.4023, 0.2888, 0.9199], ["H", "1a", 0.4006, 0.9597, 0.9816], ["H", "1a", 0.4115, 0.5824, 0.381], ["H", "1a", 0.378, 0.4438, 0.3084], ["H", "1a", 0.513, 0.0414, 0.5214], ["H", "1a", 0.4784, 0.2119, 0.4386], ["H", "1a", 0.4374, 0.7686, 0.171], ["H", "1a", 0.3687, 0.6118, 0.1255], ["H", "1a", 0.4847, 0.915, 0.3677], ["H", "1a", 0.4635, 0.0731, 0.2647], ["H", "1a", 0.4511, 0.3239, 0.6528], ["H", "1a", 0.4723, 0.0878, 0.7264], ["H", "1a", 0.4827, 0.6118, 0.7732], ["H", "1a", 0.5801, 0.5466, 0.579], ["H", "1a", 0.6487, 0.4474, 0.3887], ["H", "1a", 0.6581, 0.7197, 0.0638], ["H", "1a", 0.6677, 0.8041, 0.5965], ["H", "1a", 0.7038, 0.4787, 0.8247], ["H", "1a", 0.7462, 0.1266, 0.7941], ["H", "1a", 0.7538, 0.6536, 0.8416], ["H", "1a", 0.7525, 0.7694, 0.3144], ["H", "1a", 0.8032, 0.0896, 0.6571], ["H", "1a", 0.9136, 0.5662, 0.5101], ["H", "1a", 0.7939, 0.2604, 0.9822], ["H", "1a", 0.8677, 0.1386, 0.3199], ["H", "1a", 0.9283, 0.2364, 0.4222], ["H", "1a", 1.0172, 0.648, 0.3177], ["H", "1a", 0.9816, 0.7717, 0.1916], ["H", "1a", 0.9019, 0.0834, 0.1462], ["H", "1a", 1.0773, 0.6054, 0.6837], ["O", "1a", 0.0815, 0.3395, 0.6447], ["O", "1a", 0.298, 0.802, 0.5567], ["O", "1a", 0.571, 0.3769, 0.1246], ["O", "1a", 0.7737, 0.9778, 0.9761], ["O", "1a", 0.8848, 0.5084, 0.1816], ["O", "1a", 0.9908, 0.9605, 0.4872], ["N", "1a", 0.2173, 0.935, 0.9629], ["N", "1a", 0.6384, 0.2882, 0.6635], ["N", "1a", 0.8502, 0.772, 0.6183], ["N", "1a", 1.0195, 0.3612, 0.0722]], "relaxed_in": "r²SCAN+rVV10", "starting_structure": "a measured one from the Crystallography Open Database"}, "ground_state": {"method": "r²SCAN+rVV10", "program": "our DFT code", "energy_above_hull_meV_per_atom": 94, "magnetic_order": "none"}, "notes_on_the_results": {"notes": ["What a shell has below the lowest energy that is counted, as in the 2s bands of N, O and F, is left out, so its count can be short. That limit may run through a band here, so the marks and centres of H 1s may depend on it.", "The remaining notes are on the crystal's structure and ground state.", "The crystal's relaxation moved far from the starting structure.", "Its volume ends 12% smaller and its cell's c ends 11% shorter than in the measured structure from which it began. The calculation leaves out thermal and zero-point expansion."]}, "run_times": {"this_property": ["Our DFT code, r²SCAN+rVV10 single point with density of states (70 atoms, 45 k-points, 330-point k-mesh for the density of states): 3.9 min on 16 vCPUs (AMD EPYC)."]}}